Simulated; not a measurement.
{"formula": "Sc4RhPt2Zn", "space_group": "R-3m", "property": "relaxed structure and formation energy", "method": {"name": "r²SCAN", "program": "dft", "known_error": "On alloys and other crystals with few anions or none in our tests, it missed measured formation enthalpies by 0.05 eV per atom and volumes by 1.5% on average. Its competing phases and elements may have used any of our builds. Put on one zero, their energies agreed within 0.13 meV per atom in nine of ten, but about one magnetic run in fifty ended in another state."}, "notes": ["A learned potential took the relaxation's first steps, and DFT finished it. No distortion of lower symmetry was looked for, except any that an order of spins or orbitals brings, so the crystal may be unstable against one.", "The values with spin–orbit coupling rest on a further run, with no atom moved. All the others leave it out.", "The hull is built from a list of measured and predicted phases of these elements, in the same method. Most of those were relaxed by a learned potential and then loosely by DFT, which in a few left the potential's cell as it was.", "In our tests the cohesive energies of 22 transition metals missed by 0.4 eV per atom on average, and a compound carries its elements' errors in proportion.", "The states at the Fermi level are averaged over about 0.1 eV.", "A label such as Sc1 counts that element's sites, in the structure's order.", "The formation energy is relative to hcp Sc (ferromagnetic in r²SCAN, unlike the real metal; the moments lower that metal by about 40 meV per Sc atom), fcc Rh, fcc Pt and hcp Zn.", "Our list of phases has no other structure of this formula, so none was compared."], "structure": {"cell": {"a": 4.623, "c": 22.758}, "sites": [["Sc", "6c", 0, 0, 0.1227], ["Sc", "6c", 0, 0, 0.3731], ["Rh", "3a", 0, 0, 0], ["Pt", "6c", 0, 0, 0.2499], ["Zn", "3b", 0, 0, 0.5]], "relaxed_in": "r²SCAN", "before_relaxation": {"source": "a calculated one from the Alexandria database", "space_group": "R-3m", "cell": {"a": 4.645, "c": 22.913}, "sites": [["Sc", "6c", 0, 0, 0.1225], ["Sc", "6c", 0, 0, 0.373], ["Rh", "3a", 0, 0, 0], ["Pt", "6c", 0, 0, 0.25], ["Zn", "3b", 0, 0, 0.5]]}}, "values": {"formation_energy_eV_per_atom": -1.041, "energy_above_hull_meV_per_atom": 9, "cohesive_energy_eV_per_atom": 5.34, "band_gap_eV": 0.0, "states_at_fermi_level_per_eV_per_atom": 0.48, "unenhanced_sommerfeld_coefficient_mJ_per_K2_per_mol_of_atoms": 1.13, "density_g_per_cm3": 8.73, "volume_Å3_per_atom": 17.55, "magnetic_order": "none", "formation_energy_with_spin_orbit_eV_per_atom": -1.033, "band_gap_with_spin_orbit_eV": 0.0, "states_at_fermi_level_with_spin_orbit_per_eV_per_atom": 0.45, "dimensions_of_bonding": 3, "is_polar": false, "nearest_neighbours_Å": {"Sc–Rh": 2.79, "Sc–Pt": 2.81, "Sc–Zn": 2.85}, "neighbours": {"Sc1": "1 Rh at 2.79 Å, 4 Pt (3 at 2.81 and 1 at 2.89 Å), 3 Zn at 2.85 Å and 6 Sc (3 at 3.27 and 3 at 3.34 Å)", "Sc2": "4 Pt (1 at 2.81 and 3 at 2.85 Å), 3 Rh at 2.82 Å, 1 Zn at 2.89 Å and 6 Sc (3 at 3.23 and 3 at 3.27 Å)", "Rh": "8 Sc (2 at 2.79 and 6 at 2.82 Å) and 6 Pt at 3.28 Å", "Pt": "8 Sc (4 at 2.81, 3 at 2.85 and 1 at 2.89 Å), 3 Zn at 3.27 Å and 3 Rh at 3.28 Å", "Zn": "8 Sc (6 at 2.85 and 2 at 2.89 Å) and 6 Pt at 3.27 Å"}, "lowest_mixture_of_other_formulas": [{"formula": "Sc3Pt2Zn", "space_group": "P-3m1", "share_of_atoms": 0.75, "formation_energy_eV_per_atom": -1.042, "structure_is_by_analogy": true}, {"formula": "ScRh", "space_group": "Pm-3m", "share_of_atoms": 0.25, "formation_energy_eV_per_atom": -1.075, "structure_is_from": "the Materials Project"}], "energy_above_that_mixture_meV_per_atom": 9}, "notes_on_the_results": {"notes": ["The relaxed crystal is itself among the listed phases, one from Alexandria.", "No lower state came from starting with parallel or opposed spins."]}, "run_times": {"relaxation_and_ground_state": ["The learned potential PET-MAD, first guess at the structure, which DFT may not use (8 atoms): 18 s on 4 vCPUs (AMD EPYC).", "r²SCAN single point, 2 runs (8 atoms): 5 s (256 k-points, light settings) and 7 s (64 k-points, spin-polarised) on 4 vCPUs (AMD EPYC).", "r²SCAN relaxation (8 atoms, 256 k-points, 5 steps): 11 s on 4 vCPUs (AMD EPYC).", "r²SCAN single point, 5 runs: from 12 s (8 atoms, 256 k-points, spin-polarised, light settings) to 24 s (16 atoms, 128 k-points, spin-polarised, light settings) on 4 vCPUs (AMD EPYC), summing to 77 s.", "r²SCAN single point, 2 runs (16 atoms, 128 k-points, spin-polarised, light settings): 16 to 19 s each on 16 vCPUs (AMD EPYC).", "r²SCAN single point with band energies (8 atoms, 392 k-points, bands at 154 k-points): 25 s on 4 vCPUs (AMD EPYC).", "r²SCAN single point with density of states (8 atoms, 196 k-points, 1,568-point k-mesh for the density of states): 17 s on 4 vCPUs (AMD EPYC).", "r²SCAN+SOC single point with density of states (8 atoms, 196 k-points, 1,568-point k-mesh for the density of states): 22 s on 16 vCPUs (AMD EPYC).", "Together these used 26 vCPU-minutes."]}}